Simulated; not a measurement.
{"formula": "Cs2CrH4F10", "space_group": "P2_1/c", "property": "surface energy and band edges", "of": {"face": "(0 1 1)", "termination": "HF (out of CsH2F), with HF2 at 0.72 Å, CsH (out of CsH2F) at 1.12 Å and F at 1.63 Å beneath it as cut"}, "method": {"name": "r²SCAN+U (U = 1 eV on Cr) on a slab, with HSE06 for the band edges that are marked so", "program": "dft", "known_error": "Magnets with a gap are untested, and on ten faces of other crystals ionisation energies were on average 0.8 eV too low in r²SCAN and 0.4 eV off in HSE06, and up to 1.7 and 1.1 too low. No slab in those tests had a U."}, "notes": ["The slab was started in the crystal's magnetic order, and no other was tried at the face.", "The band edges are the crystal's own, and leave out the face's states in the gap.", "The moments are sizes, for each element's outermost atoms, however deep those lie. Each is within a sphere whose radius is about 0.4 of its atom's shortest bond, so a change in that bond at the face changes the value by that alone.", "The cut isn't flat, but goes round some atoms.", "In the slab's middle, the orbitals that have a U started from the crystal's own filling. Near its faces they went on from a thinner slab's, which had started from that too. The free atoms were slightly shaken. The outer ions' other fillings weren't searched, and one may lie lower.", "The slab is bare and stoichiometric. A learned potential (PET-OMat) chose its cut and starting positions, from which r²SCAN+U relaxed it, with its middle held. A reconstruction may have been missed.", "The remaining notes are on the crystal's structure and ground state.", "In our tests on five chlorides and bromides, the gap in r²SCAN with a U was up to 1.5 eV too narrow. We have tested no fluoride, whose gap may be several eV too narrow.", "r²SCAN+U can choose the wrong magnetic order, or give one to a crystal that really has none."], "caution": "Some of these results are doubtful; see the notes after them.", "values": {"surface_energy_J_per_m2": 0.13, "ionisation_energy_eV": 8.05, "electron_affinity_eV": 6.73, "ionisation_energy_hse06_eV": 9.51, "electron_affinity_hse06_eV": 6.18, "gap_at_face_eV": 1.13, "filled_surface_states_above_valence_top_eV": 0.19, "tensile_surface_stress_averaged_over_directions_N_per_m": 0.1, "outer_atoms_move_out_from_slab_middle_A": {"F": -0.34, "H": -1.07}, "moment_within_spheres_of_topmost_atoms_μB": {"Cr": 1.61}, "their_moment_within_spheres_in_the_crystal_μB": {"Cr": 1.62}}, "structure": {"cell": {"a": 7.648, "b": 6.957, "c": 10.368, "beta": 115.69}, "sites": [["Cs", "4e", 0.3632, 0.2193, 0.8347], ["Cr", "2a", 0, 0, 0], ["H", "4e", 0.1755, 0.6, 1.0022], ["H", "4e", 0.2221, 0.6996, 0.7661], ["F", "4e", 0.02, 0.7446, 0.4454], ["F", "4e", 0.047, 0.5876, 0.6834], ["F", "4e", 0.2564, 0.0314, 0.0605], ["F", "4e", 0.2779, 0.5072, 0.0378], ["F", "4e", 0.3436, 0.7335, 0.3195]], "relaxed_in": "r²SCAN+U (U = 1 eV on Cr)", "starting_structure": "a calculated one from the Materials Project", "slab": {"atoms": 102, "thickness_A": 16.7, "surface_cell": {"a": 7.65, "b": 12.07, "gamma": 74.9}}}, "ground_state": {"method": "r²SCAN+U", "program": "dft", "energy_above_hull_meV_per_atom": 0, "magnetic_order": "ferromagnetic", "kind_of_order_is_decided_in_this_method": false}, "notes_on_the_results": {"notes": ["Relaxing moves H atoms by up to 1.6 Å, so the values are of a face that has rearranged, and may no longer end as it was cut.", "The face is weakly bound and r²SCAN+U lacks long-range dispersion forces, so its surface energy may be too low.", "In HSE06 the crystal and the slab may have their open shells in different states, so its band edges are less sure.", "The cut breaks 15.7 Cs–F (3.12 to 3.40 Å) bonds per nm², besides 2.2 H–F (1.52 Å) contacts, for the two new faces together.", "Another cut of this face gives 0.15 J/m².", "The remaining notes are on the crystal's structure and ground state.", "The magnetic order is undecided, since the lowest states are too close to rank with confidence."]}, "run_times": {"this_property": ["The learned potential PET-OMat, first guess at the structure, which DFT may not use (34 atoms): 10 s on 4 vCPUs (AMD EPYC).", "The learned potential PET-OMat, screening and relaxations of candidate slabs, 4 runs: from 2.4 min (at most 96 atoms, 1 face) to 18 min (at most 200 atoms, 9 faces) on 16 vCPUs (AMD EPYC), summing to 32 min.", "r²SCAN+U relaxation in a fixed cell, 16 runs (spin-polarised): from 58 s (34 atoms, 3×3×3 k-mesh, 6 steps) to 6.2 min (102 atoms, 12 k-points, cell with vacuum, 7 steps) on 16 vCPUs (AMD EPYC), summing to 54 min.", "r²SCAN+U single point, 22 runs (spin-polarised): from 12 s (34 atoms, 3×3×3 k-mesh) to 4.4 min (102 atoms, 12 k-points, cell with vacuum) on 16 vCPUs (AMD EPYC), summing to 30 min.", "r²SCAN+U single point with band energies, 6 runs (spin-polarised): from 14 s (34 atoms, 18 k-points, bands at 1 k-point) to 6.9 min (102 atoms, 12 k-points, bands at 17 k-points, cell with vacuum) on 16 vCPUs (AMD EPYC), summing to 26 min.", "HSE06 single point with band energies (34 atoms, 18 k-points, bands at 2 k-points, spin-polarised): 81 s on 16 vCPUs (AMD EPYC).", "HSE06 single point (68 atoms, 2 k-points, spin-polarised, cell with vacuum): 74 min on 16 vCPUs (AMD EPYC).", "HSE06 single point, with its SCF unconverged, 2 runs (68 atoms, 6 k-points, spin-polarised, cell with vacuum): 11 to 17 min each on 32 vCPUs (AMD EPYC).", "HSE06 single point, unfinished, 3 runs (68 atoms, spin-polarised, cell with vacuum): from 6.0 h (6 k-points) to 7.9 h (9 k-points) on 16 vCPUs (AMD EPYC), summing to 20 h.", "Together these used 394 vCPU-hours.", "These runs were for 6 cuts of its faces together."]}}